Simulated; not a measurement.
{"formula": "Bi2Te2S", "space_group": "R-3m", "property": "point defect", "of": {"defect": "S vacancy"}, "method": {"name": "HSE06 supercell at one k-point, with the atoms held where r²SCAN+rVV10 left them after a search in PBEsol, and corrected for its size", "program": "VASP 6.6.1, with our DFT code for the band gap and the permittivities, our DFT code for the step to the valence-band top, and pydefect 0.10.1 for the correction", "known_error": "Seven anion vacancies' levels were 0.5 eV from measured ones on average. Any check of this hybrid's levels against measurement, here or in the notes, used r²SCAN's step from the supercell's highest filled level to the valence-band top. None was repeated with the hybrid's own step, which is used here. That step is calculated in our DFT code, and is taken to be the same in VASP."}, "notes": ["Charges from +2 to 0 were calculated, in a supercell of 50 atoms whose images lie 11.3 Å apart. There, at one mean-value k-point, away from Γ, VASP relaxed six defect structures with PBEsol, and then, with r²SCAN+rVV10, the best at each charge that the defect held. A relaxation stops, often at its first step in the second functional, once it is predicted to gain under 4 meV more in the first or 8 meV in the second, and that gain is counted. One that runs out of steps may have up to 50 meV left. The size correction (after Kumagai and Oba) uses a static permittivity of 16 to 84 by axis.", "The remaining notes are on the crystal's structure and ground state.", "The ground state's two gaps alone don't show whether spin–orbit coupling has inverted the bands.", "Without spin–orbit coupling, the gap in r²SCAN+rVV10 of a compound of Pb, Bi or Po can be far wider than the real one, as it is in PbTe and Bi₂Te₃.", "With spin–orbit coupling a gap in r²SCAN+rVV10 is usually too narrow, unless the bands are inverted, so it needn't be nearer the real one than the gap without."], "caution": "Some of these results are doubtful; see the notes after them.", "structure": {"cell": {"a": 4.256, "c": 30.538}, "sites": [["Bi", "6c", 0, 0, 0.3901], ["Te", "6c", 0, 0, 0.2185], ["S", "3a", 0, 0, 0]], "relaxed_in": "r²SCAN+rVV10", "starting_structure": "a measured one from the Crystallography Open Database"}, "values": {"host_band_gap_eV": 0.78, "stable_charges": [2, 0], "further_charges_may_be_stable": true, "transition_levels": [{"charges": "+2/0", "above_valence_band_eV": 0.73, "below_conduction_band_eV": 0.05}]}, "ground_state": {"method": "r²SCAN+rVV10", "program": "our DFT code", "energy_above_hull_meV_per_atom": 0, "magnetic_order": "none"}, "notes_on_the_results": {"notes": ["VASP then ran HSE06 on three of the defect's structures and on the perfect cell, with the atoms held. Those are the states that were stable in r²SCAN or might become so, and the hybrid hasn't tested any other charge. The valence-band top is the perfect cell's highest level, moved by HSE06's own step from its k-point to the true top, and the gap of 0.8 eV is HSE06's by our DFT code. These values leave out spin–orbit coupling, which narrows the ground state's gap by 0.41 eV. The step from the perfect cell's highest filled level to the valence-band top is 0.26 eV, by two HSE06 runs in our DFT code on r²SCAN+rVV10's structures: the perfect supercell at its one k-point, and the crystal's own cell on a k-mesh. Having only one k-point shifts that level, usually downwards through the exact exchange, and counting the step from it cancels that error.", "As the Fermi level rises through the gap, the defect's charge goes from +2 to 0. (+2/0) lies 0.73 eV above the valence-band top and 0.05 eV below the conduction-band bottom. It takes more than one electron at once, but there the charge +1 lies 0.02 eV higher, so near that a negative U isn't shown. No negative state was found to be stable in the gap.", "Counting from the valence-band top, the study from r²SCAN+rVV10's energies, in the same gap, has (+2/+1) at 0.66 eV; (+1/0) at 0.67 eV.", "At a charge of +2, its 6 nearest Bi (at first 3.01 Å away) move about 0.05 Å outwards. At a charge of 0, its 6 nearest Bi (at first 3.01 Å away) move about 0.1 Å inwards.", "No run was made at a negative charge, since the search stops where PBEsol shows no level of the defect's own for more electrons, so such a state isn't ruled out.", "The remaining notes are on the crystal's structure and ground state.", "Learned potentials relaxed some other structures of this formula and put them higher, and DFT didn't calculate them, so one may still be lower."]}, "run_times": {"this_property": ["Our DFT code, r²SCAN single point, 2 runs (5 atoms): 3 s (64 k-points) and 5 s (338 k-points) on 4 vCPUs (AMD EPYC).", "Our DFT code, r²SCAN single point with band energies, 3 runs (5 atoms): from 3 s (169 k-points, bands at 3 k-points) to 6 s (169 k-points, bands at 88 k-points) on 4 vCPUs, summing to 14 s.", "Our DFT code, HSE06 single point with band energies (5 atoms, 100 k-points, bands at 3 k-points): 28 s on 16 vCPUs (AMD EPYC).", "Our DFT code, r²SCAN DFPT Γ-point phonons, permittivity and Born charges with their ground state (5 atoms, 338 k-points, further k-points of its own for the field's response): 2.3 min on 4 vCPUs (Intel Xeon 6975P-C).", "pydefect, finite-size charge corrections, 7 runs: 2 s each on 4 vCPUs (Intel Xeon), summing to 14 s.", "Our DFT code, HSE06 single point of the perfect supercell for the step to the valence-band top (50 atoms, 1 k-point): 14 s on 16 vCPUs (Intel Xeon).", "Our DFT code, HSE06 single point with band edges for the step to the valence-band top (5 atoms, 147 k-points): 9 s on 16 vCPUs (Intel Xeon).", "Its runs, timed or not, include those on the perfect crystal, and the semilocal search for the defect's structures."]}}